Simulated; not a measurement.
{"material": "amorphous C₅₁Si₄₉ at 2.469 g/cm³", "family": "covalent amorphous films", "design": {"base": "Si", "second": "C", "second_percent": 51, "third": null, "third_percent": 0, "fourth": null, "fourth_percent": 0, "packing": 95}, "nominal_atomic_percent": {"C": 51.0, "Si": 49.0}, "method": "One cell of this glass, which learned potentials quenched from the melt and DFT then relaxed. One cell's values scatter about the glass's. Springs hindered gas molecules from forming while it was hot, and where there is Si they also hinder any O from bonding to C or H. The density is an input. So fast a quench leaves far more dangling bonds than a real film has, and the composition may really crystallise or unmix. VASP then calculated the cells in r²SCAN+rVV10 at one k-point, without spin. A cell counts as relaxed if no force is over 0.15 eV/Å. A learned potential proposes how the ions follow a strain or a field, and directions in which it slides are pinned. That can leave one cell's modulus a fifth too high. The moduli are Voigt's averages, an upper bound. Neighbours are counted within 0.4 Å of the sum of their covalent radii but not across four-membered rings, and their means are over the atoms other than hydrogen. The mean bond length averages each kind of bond's median, and leaves out bonds to hydrogen. The formation energy is from the elements' crystals and molecules, whose runs had their own cutoff and k-meshes, with no correction. The electrons' responses are plain r²SCAN's. The spectrum is of independent electrons on a finer mesh, with the empty bands raised by HSE06's shift. The index is at 633 nm, from ε∞ in a finite field, with that spectrum's dispersion. A defect's absorption can pull a cell's index below √ε∞.", "check_against_measurements": {"summary": "Against measurements on deposited films, at their measured densities, this method's mean error, and its root-mean-square error in a change, were: Young's modulus 15% high and 31% (9 cases, and 4 with no value); index 31% high and 76% (10 cases, and 7 with no value); dielectric constant κ 4% low and 23% (13 cases, and 1 with no value). Over amorphous materials of all sorts, they were 1% high and 2% for 50 bond lengths, and 1% high and 13% for 53 coordination numbers. The index did no better than predicting no change. No formation energy or thermal conductivity was compared.", "properties": {"Young's modulus": {"bar": "missed, with an error in a change of 31%, against a bar of 22% and 143% for predicting no change", "least_change_taken_as_resolved": "37%"}, "dielectric constant κ": {"bar": "missed, with an error in a change of 23%, against a bar of 15% and 40% for predicting no change", "least_change_taken_as_resolved": "27%"}, "mean bond length": {"bar": "missed, with an error in a change of 2.7% among films, against a bar of 2% and 22% for predicting no change", "least_change_taken_as_resolved": "4%"}, "mean coordination number": {"bar": "missed, with an error in a change of 13% (15% among films), against a bar of 10% and 69% for predicting no change", "least_change_taken_as_resolved": "17%"}}, "failed": {"refractive index": "an error in a change of 76%, against a bar of 3.5% and 18% for predicting no change"}}, "atoms_in_the_cell": {"C": 51, "Si": 49}, "density_g_per_cm3": 2.469, "youngs_modulus_gpa": 209.998, "mean_coordination": 3.86, "mean_bond_length_angstrom": 1.915, "formation_energy_ev_per_atom": 0.323, "pressure_gpa": -10.206, "bulk_modulus_gpa": 96.329, "shear_modulus_gpa": 92.374, "hse06_gap_between_levels_at_gamma_ev": 0.305, "failures": ["It gave no response to a field. Its gap in r²SCAN is under 0.25 eV, which is too narrow for a finite field."], "structure_from_the_learned_potential": {"cubic_cell_side_angstrom": 11.018, "positions_angstrom": {"C": [[3.358, 0.433, 10.458], [4.074, 3.884, 3.032], [9.722, 4.075, 8.086], [10.462, 8.051, 5.222], [8.895, 6.661, 2.818], [6.813, 2.909, 1.219], [7.536, 0.315, 0.76], [4.167, 7.344, 3.48], [4.241, 0.94, 2.19], [9.566, 9.647, 2.676], [8.085, 5.74, 10.64], [7.165, 8.3, 1.127], [3.879, 5.239, 5.901], [7.942, 2.954, 6.259], [6.269, 1.858, 3.743], [6.392, 9.819, 3.242], [4.884, 10.426, 8.079], [0.22, 5.111, 10.053], [0.942, 8.363, 2.957], [1.417, 2.433, 10.848], [2.256, 0.421, 7.441], [9.361, 5.379, 5.334], [9.869, 4.219, 4.355], [2.448, 8.161, 5.892], [9.247, 1.487, 3.483], [6.251, 10.869, 10.938], [10.588, 1.619, 6.658], [6.348, 5.074, 4.735], [9.279, 3.162, 10.98], [4.063, 1.603, 9.735], [2.093, 3.507, 7.93], [10.43, 7.856, 0.332], [7.167, 7.808, 5.528], [0.771, 10.368, 0.347], [7.266, 1.915, 8.985], [2.177, 8.687, 9.309], [0.733, 10.7, 4.856], [2.401, 2.324, 5.258], [0.051, 4.839, 1.723], [10.928, 9.356, 7.75], [6.786, 5.131, 7.737], [5.071, 2.503, 6.636], [0.961, 6.256, 7.16], [8.775, 10.316, 5.457], [4.038, 10.631, 4.95], [5.688, 7.778, 6.148], [4.453, 8.934, 0.743], [2.691, 1.155, 2.511], [2.231, 6.803, 0.931], [1.397, 5.903, 4.286], [6.25, 7.907, 9.234]], "Si": [[0.116, 3.586, 0.27], [7.687, 1.673, 2.52], [5.719, 0.756, 9.328], [2.999, 10.437, 8.915], [3.475, 3.48, 6.412], [2.265, 7.077, 2.775], [10.915, 6.354, 5.574], [0.551, 6.25, 0.466], [1.062, 8.887, 4.734], [5.617, 5.844, 6.337], [4.591, 5.344, 4.014], [2.954, 8.093, 0.001], [4.087, 0.461, 6.673], [4.113, 8.545, 5.102], [9.117, 2.307, 7.667], [7.872, 9.882, 1.897], [9.433, 4.902, 2.607], [4.536, 10.84, 0.71], [9.475, 2.483, 4.964], [0.638, 4.784, 8.273], [7.438, 9.423, 4.749], [9.51, 8.982, 6.45], [6.128, 8.939, 10.782], [10.065, 7.988, 3.414], [5.273, 0.266, 3.657], [5.635, 8.731, 7.793], [6.372, 3.021, 5.144], [6.532, 3.073, 7.719], [7.856, 1.963, 10.837], [0.714, 4.43, 3.436], [0.05, 9.246, 1.548], [2.61, 2.67, 9.547], [9.891, 10.907, 4.043], [2.368, 0.543, 4.34], [8.52, 4.665, 6.833], [2.352, 6.25, 5.841], [1.849, 0.832, 0.603], [0.375, 9.204, 9.997], [1.416, 2.114, 6.87], [1.431, 8.079, 7.616], [2.532, 2.94, 3.375], [8.627, 7.191, 0.863], [8.034, 4.21, 0.941], [5.454, 8.343, 2.283], [6.96, 6.252, 9.271], [9.461, 4.625, 9.825], [7.843, 6.3, 4.502], [5.226, 2.638, 2.319], [0.499, 10.904, 6.741]]}}, "structure_relaxed_by_dft": {"cubic_cell_side_angstrom": 11.018, "positions_angstrom": {"C": [[3.37, 0.436, 10.455], [4.06, 3.888, 3.017], [9.718, 4.072, 8.092], [10.472, 8.072, 5.221], [8.907, 6.66, 2.819], [6.792, 2.886, 1.156], [7.582, 0.312, 0.796], [4.174, 7.34, 3.48], [4.234, 0.933, 2.182], [9.57, 9.63, 2.686], [8.085, 5.74, 10.648], [7.159, 8.277, 1.148], [3.878, 5.235, 5.882], [7.947, 2.961, 6.238], [6.268, 1.881, 3.718], [6.392, 9.811, 3.246], [4.884, 10.444, 8.076], [0.225, 5.11, 10.064], [0.95, 8.366, 2.944], [1.434, 2.44, 10.879], [2.262, 0.435, 7.451], [9.366, 5.394, 5.336], [9.878, 4.223, 4.367], [2.465, 8.161, 5.908], [9.228, 1.483, 3.495], [6.269, 10.894, 10.966], [10.563, 1.604, 6.676], [6.351, 5.086, 4.73], [9.29, 3.155, 10.974], [4.044, 1.594, 9.74], [2.077, 3.517, 7.911], [10.444, 7.867, 0.327], [7.208, 7.837, 5.562], [0.714, 10.418, 0.334], [7.341, 1.881, 8.942], [2.19, 8.701, 9.323], [0.742, 10.7, 4.861], [2.401, 2.313, 5.259], [0.055, 4.822, 1.733], [10.924, 9.341, 7.775], [6.778, 5.123, 7.751], [5.071, 2.494, 6.627], [0.957, 6.263, 7.163], [8.752, 10.339, 5.454], [4.043, 10.626, 4.939], [5.71, 7.788, 6.175], [4.46, 8.931, 0.747], [2.666, 1.136, 2.502], [2.244, 6.79, 0.932], [1.391, 5.923, 4.283], [6.245, 7.913, 9.25]], "Si": [[0.107, 3.601, 0.27], [7.68, 1.646, 2.471], [5.757, 0.736, 9.32], [3.005, 10.438, 8.901], [3.474, 3.476, 6.399], [2.279, 7.073, 2.775], [10.919, 6.373, 5.567], [0.55, 6.252, 0.474], [1.076, 8.886, 4.733], [5.62, 5.84, 6.349], [4.582, 5.354, 4.011], [2.986, 8.064, 11.012], [4.096, 0.486, 6.652], [4.128, 8.548, 5.102], [9.091, 2.287, 7.686], [7.88, 9.849, 1.911], [9.419, 4.895, 2.602], [4.545, 10.82, 0.715], [9.454, 2.495, 4.994], [0.608, 4.787, 8.273], [7.408, 9.453, 4.755], [9.472, 8.969, 6.443], [6.131, 8.94, 10.798], [10.09, 7.978, 3.413], [5.275, 0.274, 3.653], [5.624, 8.74, 7.811], [6.369, 3.053, 5.128], [6.545, 3.074, 7.702], [7.874, 1.951, 10.827], [0.702, 4.439, 3.458], [0.027, 9.266, 1.536], [2.563, 2.661, 9.505], [9.896, 10.893, 4.051], [2.374, 0.531, 4.35], [8.52, 4.667, 6.833], [2.352, 6.253, 5.842], [1.845, 0.826, 0.644], [0.38, 9.214, 9.975], [1.397, 2.123, 6.864], [1.436, 8.082, 7.616], [2.524, 2.939, 3.388], [8.635, 7.188, 0.867], [8.027, 4.207, 0.926], [5.455, 8.334, 2.292], [6.957, 6.25, 9.279], [9.454, 4.622, 9.823], [7.859, 6.312, 4.503], [5.218, 2.642, 2.285], [0.498, 10.892, 6.744]]}}, "run_times": ["melt and quenches on learned NEPs in LAMMPS, and an anneal on PET-MAD-S 1.6, 6 runs (100 atoms): 5,968 to 7,676 s each on 4 vCPUs (AMD EPYC).", "r²SCAN+rVV10 relaxation in VASP, 6 runs (100 atoms): 352 to 1,528 s each on 16 vCPUs (AMD EPYC).", "r²SCAN response to a field in VASP, 3 runs (100 atoms): 1,554 to 2,229 s each on 16 vCPUs (AMD EPYC).", "r²SCAN+rVV10 force constants in VASP, 3 runs (100 atoms): 503 to 793 s each on 16 vCPUs (AMD EPYC).", "r²SCAN+rVV10 elastic constants in VASP, 6 runs (100 atoms): 800 to 1,057 s each on 16 vCPUs (AMD EPYC).", "HSE06 levels in VASP, 4 runs (100 atoms): 94 to 524 s each on 16 vCPUs (AMD EPYC).", "r²SCAN optical spectrum in VASP, 4 runs (100 atoms): 277 to 421 s each on 16 vCPUs (AMD EPYC, Intel Xeon).", "r²SCAN response to a field in VASP, with no result: 77 s on 16 vCPUs (Intel Xeon)."]}